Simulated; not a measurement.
{"formula": "Mg6SnO8", "space_group": "Fm-3m", "property": "spin–orbit splittings at the band edges", "method": {"name": "r²SCAN with spin–orbit coupling", "program": "dft", "known_error": "In our tests on 11 semiconductors with no atom heavier than tellurium, r²SCAN's split-off energies were typically 5% under the measured ones (in Carrier and Wei, arXiv:cond-mat/0403409), while its gaps are usually too narrow, and its spin splittings have had only one test against measurement (Sakano et al., arXiv:1205.3005)."}, "notes": ["The bands, and so the gap, were made self-consistent with spin–orbit coupling, with no atom moved.", "The crystal has an inversion, which with time reversal keeps every level twofold, so no band's spins are split.", "The remaining notes are on the crystal's structure and ground state.", "The gap in r²SCAN is typically 20 to 30% too narrow, by our tests."], "values": {"r²SCAN_gap_without_the_coupling_eV": 4.66, "r²SCAN_gap_with_the_coupling_eV": 4.66, "valence_top_at": "X", "conduction_bottom_at": "Γ", "valence_spin_splitting_meV": 0, "valence_spin_splitting_coefficient_α_eV_Å": 0, "conduction_spin_splitting_meV": 0, "conduction_spin_splitting_coefficient_α_eV_Å": 0}, "structure": {"cell": {"a": 8.537}, "sites": [["Mg", "24d", 0, 0.25, 0.25], ["Sn", "4a", 0, 0, 0], ["O", "8c", 0.25, 0.25, 0.25], ["O", "24e", 0.2391, 0, 0]], "relaxed_in": "r²SCAN", "starting_structure": "a guess, made by putting other elements into a known structure and scaling its cell"}, "ground_state": {"method": "r²SCAN", "program": "dft", "energy_above_hull_meV_per_atom": 64, "magnetic_order": "none"}, "notes_on_the_results": {"notes": ["Without the coupling, neither edge is a threefold level that lies clear of the other bands, so no split-off energy is given."]}, "run_times": {"this_property": ["r²SCAN+SOC single point with band energies (15 atoms, 4×4×4 k-mesh, with a search for the band edges over many further k-points): 5 s on 16 vCPUs (AMD EPYC)."]}}